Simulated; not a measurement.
{"formula": "Bi2InO6", "space_group": "P321", "property": "plasma frequency and Fermi velocity", "method": {"name": "r²SCAN", "program": "The DFT code and BoltzTraP2 26.3.1", "known_error": "In our tests on 28 metals, its plasma frequencies missed the measured ones by 13% in the median and were mostly too high, most of all in the magnets Fe and FeSn, at 1.7 and 2.6 times the measured."}, "notes": ["BoltzTraP2 interpolated the bands from 506 irreducible k-points. The sums over the Fermi surface are at 300 K, without spin–orbit coupling. The plasma frequency is Drude's, unscreened. All electrons are taken to have one mean free path λ, which isn't calculated. Correlations that make electrons heavier are left out."], "caution": "The crystal's structure or ground state is in some doubt; see the notes after the results.", "values": {"plasma_frequency_eV": 2.34, "rms_fermi_velocity_1e5_m_per_s": 3.88, "resistivity_times_mean_free_path_1e-16_ohm_m2": 37.2, "lowest_plasma_frequency_eV": 1.98, "highest_plasma_frequency_eV": 2.93, "resistivity_times_mean_free_path_along_best_axis_1e-16_ohm_m2": 22.9, "resistivity_times_mean_free_path_along_worst_axis_1e-16_ohm_m2": 54.0}, "structure": {"cell": {"a": 9.392, "c": 4.856}, "sites": [["Bi", "3e", 0.362, 0, 0], ["Bi", "3f", 0.6967, 0, 0.5], ["In", "1a", 0, 0, 0], ["In", "2d", "1/3", "2/3", 0.4969], ["O", "6g", 0.0994, 0.2225, 0.2365], ["O", "6g", 0.1095, 0.5791, 0.265], ["O", "6g", 0.2181, 0.4402, 0.7293]], "relaxed_in": "r²SCAN", "starting_structure": "a calculated one from the Alexandria database"}, "ground_state": {"method": "r²SCAN", "program": "dft", "energy_above_hull_meV_per_atom": 70, "magnetic_order": "none"}, "notes_on_the_results": {"notes": ["The plasma frequency is 1.98 eV in the ab plane and 2.93 along c, with a root mean square of 2.34. On their own k-mesh, these sums have 0.19 states per eV and atom at the Fermi level.", "The resistivity times λ is 54.0 × 10⁻¹⁶ Ω m² in the ab plane and 22.9 along c, with a harmonic mean of 37.2.", "The remaining notes are on the crystal's structure and ground state.", "By the formula's charges, its Bi has a partly filled s shell, so in the real crystal those ions may split into two valences and open a gap. In our tests BaBiO₃, SrBiO₃ and BiO₂ were metals with one Bi site, but had gaps in lower forms with two."]}, "run_times": {"this_property": ["r²SCAN single point with band energies, 7 runs (27 atoms, 180 k-points): from 24 s (bands at 38 k-points) to 2.1 min (bands at 320 k-points) on 16 vCPUs (AMD EPYC), summing to 9.8 min.", "BoltzTraP2, band interpolation and Boltzmann transport, 4 runs (27 atoms, 3 bands): from 2 s (38 irreducible k-points) to 4 s (506 irreducible k-points) on 4 vCPUs (Intel Xeon), summing to 10 s.", "Together these used 2.6 vCPU-hours."]}}